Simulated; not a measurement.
{"material": "amorphous Be₀.₇Ga₀.₃O₁.₁₅ on GaN", "family": "amorphous insulators on GaN and silicon carbide", "design": {"channel": "GaN", "host": "Be", "guest": "Ga", "share": 0.3, "nitrogen": 0}, "what": "one periodic stack of amorphous Be₀.₇Ga₀.₃O₁.₁₅ and GaN(0001), with two interfaces", "formula": "Be47Ga140H18N120O86", "method": "Quenched from the melt with the learned potential PET-MAD, and partly relaxed in r²SCAN with the channel's inner planes held. The barriers use this stack's line-up, HSE06 edges for the channel, and dielectric-dependent PBE0 edges for the vibrating glass. The channel is two mirrored halves, whose backs are capped with hydrogen and face each other across a gap.", "check_against_measurements": {"summary": "Barriers for holes were compared with 18 photoemission values from three groups, mostly of simple oxides on GaN. A change of insulator within one group's values was 0.63 eV off, against 1.03 eV for predicting no change, but among the metal oxides alone it was hardly better than predicting no change. Barriers for electrons failed the same check (1.6 eV off, no better than no change), and oxynitrides, the interface's own dipole and the other properties are unchecked.", "properties": {"barrier for holes": {"bar": "missed, with an error in a change of 0.63 eV, where 0.5 was allowed and predicting no change gives 1.03", "least_change_taken_as_resolved": "0.65 eV"}}, "failed": {"barrier for electrons": "an error in a change of 1.63 eV, against a bar of 0.50 and 1.60 for predicting no change"}}, "known_limit": "Against 12 measured cases on GaN and SiC, ten of this method's conduction edges were within about 0.8 eV, as often high as low. MgO's was about 3 eV too low, and that of an oxide of Al and Ti 1.5 eV too high. So a change in the barrier for electrons between insulators was no better than predicting none.", "caveats": ["By our own rule, a cell is partly crystallised if its cations' strongest Bragg peak is over half a perfect crystal's. Glassy ones have 0.15 to 0.4 of it, and some lie between.", "The hybrid's gaps of these glasses can miss those of real films by about 2 eV either way. Silica's is 9.9 eV against a measured 8.9 (Afanas'ev and Stesmans, 2000), and MgO's barriers on GaN are 2.3 eV for holes and 0.1 for electrons, against a measured 1.2 and 2.8 (Supardan and colleagues, 2019)."], "quench_ps": 14.7, "partly_crystallised": false, "strongest_bragg_peak_of_the_cations": 0.127, "barriers_ev": {"electrons": 1.556, "holes": 1.772}, "r2scan_gap_at_one_k_point_ev": 1.997, "largest_force_left_ev_angstrom": 0.097, "structure_from_learned_potential": {"lattice_angstrom": [[9.567, 5.524, 0.0], [-9.567, 5.524, 0.0], [0.0, 0.0, 44.823]], "sites_fractional": [["Ga", 0.0076, 0.5067, 0.6251], ["Ga", 0.172, 0.8356, 0.6257], ["Ga", 0.9971, 0.997, 0.6284], ["Ga", 0.1622, 0.3271, 0.625], ["Ga", 0.3337, 0.6671, 0.6243], ["Ga", 0.3362, 0.1642, 0.622], ["Ga", 0.4955, 0.4905, 0.6269], ["Ga", 0.6705, 0.8318, 0.6256], ["Ga", 0.5058, 0.9985, 0.6233], ["Ga", 0.6705, 0.3382, 0.6235], ["Ga", 0.8344, 0.6667, 0.6261], ["Ga", 0.8376, 0.174, 0.6274], ["N", 0.1717, 0.6712, 0.6098], ["N", 0.339, 0.9989, 0.6103], ["N", 0.1652, 0.1607, 0.6114], ["N", 0.3314, 0.4965, 0.6127], ["N", 0.5048, 0.8312, 0.6109], ["N", 0.5017, 0.3314, 0.6098], ["N", 0.6636, 0.6607, 0.6123], ["N", 0.8347, 0.0041, 0.6128], ["N", 0.6705, 0.1695, 0.6117], ["N", 0.8388, 0.504, 0.6114], ["N", 0.0021, 0.8335, 0.6126], ["N", 0.002, 0.337, 0.6112], ["Ga", 0.1672, 0.6674, 0.5673], ["Ga", 0.3336, 0.999, 0.5672], ["Ga", 0.1654, 0.1652, 0.5679], ["Ga", 0.3332, 0.4993, 0.5684], ["Ga", 0.5007, 0.8327, 0.5675], ["Ga", 0.5004, 0.3337, 0.567], ["Ga", 0.666, 0.6655, 0.5684], ["Ga", 0.834, 0.0011, 0.5688], ["Ga", 0.6679, 0.1672, 0.5679], ["Ga", 0.8348, 0.5014, 0.5678], ["Ga", 0.0005, 0.8337, 0.5687], ["Ga", 0.0, 0.3339, 0.568], ["N", 0.0, 0.5, 0.5537], ["N", 0.1667, 0.8333, 0.5537], ["N", 0.0, 0.0, 0.5537], ["N", 0.1667, 0.3333, 0.5537], ["N", 0.3333, 0.6667, 0.5537], ["N", 0.3333, 0.1667, 0.5537], ["N", 0.5, 0.5, 0.5537], ["N", 0.6667, 0.8333, 0.5537], ["N", 0.5, 0.0, 0.5537], ["N", 0.6667, 0.3333, 0.5537], ["N", 0.8333, 0.6667, 0.5537], ["N", 0.8333, 0.1667, 0.5537], ["Ga", 0.0, 0.5, 0.5101], ["Ga", 0.1667, 0.8333, 0.5101], ["Ga", 0.0, 0.0, 0.5101], ["Ga", 0.1667, 0.3333, 0.5101], ["Ga", 0.3333, 0.6667, 0.5101], ["Ga", 0.3333, 0.1667, 0.5101], ["Ga", 0.5, 0.5, 0.5101], ["Ga", 0.6667, 0.8333, 0.5101], ["Ga", 0.5, 0.0, 0.5101], ["Ga", 0.6667, 0.3333, 0.5101], ["Ga", 0.8333, 0.6667, 0.5101], ["Ga", 0.8333, 0.1667, 0.5101], ["N", 0.1667, 0.6667, 0.4958], ["N", 0.3333, 1.0, 0.4958], ["N", 0.1667, 0.1667, 0.4958], ["N", 0.3333, 0.5, 0.4958], ["N", 0.5, 0.8333, 0.4958], ["N", 0.5, 0.3333, 0.4958], ["N", 0.6667, 0.6667, 0.4958], ["N", 0.8333, 1.0, 0.4958], ["N", 0.6667, 0.1667, 0.4958], ["N", 0.8333, 0.5, 0.4958], ["N", 0.0, 0.8333, 0.4958], ["N", 1.0, 0.3333, 0.4958], ["Ga", 0.1667, 0.6667, 0.4521], ["Ga", 0.3333, 1.0, 0.4521], ["Ga", 0.1667, 0.1667, 0.4521], ["Ga", 0.3333, 0.5, 0.4521], ["Ga", 0.5, 0.8333, 0.4521], ["Ga", 0.5, 0.3333, 0.4521], ["Ga", 0.6667, 0.6667, 0.4521], ["Ga", 0.8333, 1.0, 0.4521], ["Ga", 0.6667, 0.1667, 0.4521], ["Ga", 0.8333, 0.5, 0.4521], ["Ga", 0.0, 0.8333, 0.4521], ["Ga", 1.0, 0.3333, 0.4521], ["N", 0.0, 0.5, 0.4379], ["N", 0.1667, 0.8333, 0.4379], ["N", 0.0, 0.0, 0.4379], ["N", 0.1667, 0.3333, 0.4379], ["N", 0.3333, 0.6667, 0.4379], ["N", 0.3333, 0.1667, 0.4379], ["N", 0.5, 0.5, 0.4379], ["N", 0.6667, 0.8333, 0.4379], ["N", 0.5, 0.0, 0.4379], ["N", 0.6667, 0.3333, 0.4379], ["N", 0.8333, 0.6667, 0.4379], ["N", 0.8333, 0.1667, 0.4379], ["Ga", 0.0, 0.5, 0.3942], ["Ga", 0.1667, 0.8333, 0.3942], ["Ga", 0.0, 0.0, 0.3942], ["Ga", 0.1667, 0.3333, 0.3942], ["Ga", 0.3333, 0.6667, 0.3942], ["Ga", 0.3333, 0.1667, 0.3942], ["Ga", 0.5, 0.5, 0.3942], ["Ga", 0.6667, 0.8333, 0.3942], ["Ga", 0.5, 0.0, 0.3942], ["Ga", 0.6667, 0.3333, 0.3942], ["Ga", 0.8333, 0.6667, 0.3942], ["Ga", 0.8333, 0.1667, 0.3942], ["N", 0.1667, 0.6667, 0.3799], ["N", 0.3333, 1.0, 0.3799], ["N", 0.1667, 0.1667, 0.3799], ["N", 0.3333, 0.5, 0.3799], ["N", 0.5, 0.8333, 0.3799], ["N", 0.5, 0.3333, 0.3799], ["N", 0.6667, 0.6667, 0.3799], ["N", 0.8333, 1.0, 0.3799], ["N", 0.6667, 0.1667, 0.3799], ["N", 0.8333, 0.5, 0.3799], ["N", 0.0, 0.8333, 0.3799], ["N", 1.0, 0.3333, 0.3799], ["H", 0.3333, 1.0, 0.3572], ["H", 0.1667, 0.1667, 0.3572], ["H", 0.3333, 0.5, 0.3572], ["H", 0.5, 0.8333, 0.3572], ["H", 0.6667, 0.6667, 0.3572], ["H", 0.6667, 0.1667, 0.3572], ["H", 0.8333, 0.5, 0.3572], ["H", 0.0, 0.8333, 0.3572], ["H", 1.0, 0.3333, 0.3572], ["Ga", 0.9991, 0.4917, 0.9997], ["Ga", 0.1524, 0.8181, 0.9976], ["Ga", 0.0042, 0.0012, 0.999], ["Ga", 0.1696, 0.3314, 0.0004], ["Ga", 0.336, 0.6657, 0.0004], ["Ga", 0.3346, 0.1604, 0.0008], ["Ga", 0.4998, 0.4962, 0.0017], ["Ga", 0.6704, 0.8336, 0.9973], ["Ga", 0.5093, 0.0066, 0.0003], ["Ga", 0.669, 0.3346, 0.0022], ["Ga", 0.8261, 0.6591, 0.0007], ["Ga", 0.8394, 0.168, 0.9984], ["N", 0.1671, 0.6619, 0.0135], ["N", 0.3301, 0.9884, 0.0124], ["N", 0.1682, 0.1642, 0.0147], ["N", 0.3346, 0.4995, 0.0148], ["N", 0.5042, 0.8348, 0.0129], ["N", 0.4988, 0.3294, 0.0157], ["N", 0.6638, 0.6678, 0.0145], ["N", 0.8347, 0.9986, 0.0128], ["N", 0.6755, 0.171, 0.0153], ["N", 0.8371, 0.4997, 0.0153], ["N", 0.995, 0.831, 0.0137], ["N", 0.0042, 0.3301, 0.0149], ["Ga", 0.1666, 0.6662, 0.0573], ["Ga", 0.3325, 0.9976, 0.057], ["Ga", 0.1665, 0.1663, 0.0579], ["Ga", 0.3332, 0.4998, 0.0581], ["Ga", 0.5012, 0.8336, 0.0572], ["Ga", 0.4996, 0.3327, 0.0585], ["Ga", 0.6665, 0.6678, 0.0579], ["Ga", 0.8335, 0.9999, 0.0569], ["Ga", 0.6686, 0.1675, 0.0582], ["Ga", 0.8343, 0.5001, 0.0583], ["Ga", 0.9998, 0.8336, 0.0574], ["Ga", 0.0004, 0.3328, 0.0579], ["N", 0.0, 0.5, 0.0722], ["N", 0.1667, 0.8333, 0.0722], ["N", 0.0, 0.0, 0.0722], ["N", 0.1667, 0.3333, 0.0722], ["N", 0.3333, 0.6667, 0.0722], ["N", 0.3333, 0.1667, 0.0722], ["N", 0.5, 0.5, 0.0722], ["N", 0.6667, 0.8333, 0.0722], ["N", 0.5, 0.0, 0.0722], ["N", 0.6667, 0.3333, 0.0722], ["N", 0.8333, 0.6667, 0.0722], ["N", 0.8333, 0.1667, 0.0722], ["Ga", 0.0, 0.5, 0.1159], ["Ga", 0.1667, 0.8333, 0.1159], ["Ga", 0.0, 0.0, 0.1159], ["Ga", 0.1667, 0.3333, 0.1159], ["Ga", 0.3333, 0.6667, 0.1159], ["Ga", 0.3333, 0.1667, 0.1159], ["Ga", 0.5, 0.5, 0.1159], ["Ga", 0.6667, 0.8333, 0.1159], ["Ga", 0.5, 0.0, 0.1159], ["Ga", 0.6667, 0.3333, 0.1159], ["Ga", 0.8333, 0.6667, 0.1159], ["Ga", 0.8333, 0.1667, 0.1159], ["N", 0.1667, 0.6667, 0.1302], ["N", 0.3333, 1.0, 0.1302], ["N", 0.1667, 0.1667, 0.1302], ["N", 0.3333, 0.5, 0.1302], ["N", 0.5, 0.8333, 0.1302], ["N", 0.5, 0.3333, 0.1302], ["N", 0.6667, 0.6667, 0.1302], ["N", 0.8333, 1.0, 0.1302], ["N", 0.6667, 0.1667, 0.1302], ["N", 0.8333, 0.5, 0.1302], ["N", 0.0, 0.8333, 0.1302], ["N", 1.0, 0.3333, 0.1302], ["Ga", 0.1667, 0.6667, 0.1738], ["Ga", 0.3333, 1.0, 0.1738], ["Ga", 0.1667, 0.1667, 0.1738], ["Ga", 0.3333, 0.5, 0.1738], ["Ga", 0.5, 0.8333, 0.1738], ["Ga", 0.5, 0.3333, 0.1738], ["Ga", 0.6667, 0.6667, 0.1738], ["Ga", 0.8333, 1.0, 0.1738], ["Ga", 0.6667, 0.1667, 0.1738], ["Ga", 0.8333, 0.5, 0.1738], ["Ga", 0.0, 0.8333, 0.1738], ["Ga", 1.0, 0.3333, 0.1738], ["N", 0.0, 0.5, 0.1881], ["N", 0.1667, 0.8333, 0.1881], ["N", 0.0, 0.0, 0.1881], ["N", 0.1667, 0.3333, 0.1881], ["N", 0.3333, 0.6667, 0.1881], ["N", 0.3333, 0.1667, 0.1881], ["N", 0.5, 0.5, 0.1881], ["N", 0.6667, 0.8333, 0.1881], ["N", 0.5, 0.0, 0.1881], ["N", 0.6667, 0.3333, 0.1881], ["N", 0.8333, 0.6667, 0.1881], ["N", 0.8333, 0.1667, 0.1881], ["Ga", 0.0, 0.5, 0.2318], ["Ga", 0.1667, 0.8333, 0.2318], ["Ga", 0.0, 0.0, 0.2318], ["Ga", 0.1667, 0.3333, 0.2318], ["Ga", 0.3333, 0.6667, 0.2318], ["Ga", 0.3333, 0.1667, 0.2318], ["Ga", 0.5, 0.5, 0.2318], ["Ga", 0.6667, 0.8333, 0.2318], ["Ga", 0.5, 0.0, 0.2318], ["Ga", 0.6667, 0.3333, 0.2318], ["Ga", 0.8333, 0.6667, 0.2318], ["Ga", 0.8333, 0.1667, 0.2318], ["N", 0.1667, 0.6667, 0.246], ["N", 0.3333, 1.0, 0.246], ["N", 0.1667, 0.1667, 0.246], ["N", 0.3333, 0.5, 0.246], ["N", 0.5, 0.8333, 0.246], ["N", 0.5, 0.3333, 0.246], ["N", 0.6667, 0.6667, 0.246], ["N", 0.8333, 1.0, 0.246], ["N", 0.6667, 0.1667, 0.246], ["N", 0.8333, 0.5, 0.246], ["N", 0.0, 0.8333, 0.246], ["N", 1.0, 0.3333, 0.246], ["H", 0.3333, 1.0, 0.2688], ["H", 0.1667, 0.1667, 0.2688], ["H", 0.3333, 0.5, 0.2688], ["H", 0.5, 0.8333, 0.2688], ["H", 0.6667, 0.6667, 0.2688], ["H", 0.6667, 0.1667, 0.2688], ["H", 0.8333, 0.5, 0.2688], ["H", 0.0, 0.8333, 0.2688], ["H", 1.0, 0.3333, 0.2688], ["O", 0.9545, 0.1265, 0.7122], ["O", 0.1449, 0.0495, 0.7148], ["Be", 0.7762, 0.8495, 0.7515], ["O", 0.5824, 0.4565, 0.7096], ["Be", 0.4675, 0.9854, 0.9023], ["O", 0.0248, 0.5552, 0.8696], ["Ga", 0.0229, 0.564, 0.8289], ["Be", 0.8173, 0.8212, 0.6809], ["O", 0.6273, 0.6764, 0.9019], ["O", 0.0604, 0.8272, 0.8668], ["O", 0.754, 0.278, 0.921], ["Be", 0.7751, 0.4264, 0.9287], ["O", 0.1963, 0.9852, 0.9148], ["O", 0.0509, 0.5613, 0.6639], ["O", 0.1374, 0.2447, 0.8655], ["O", 0.8556, 0.4413, 0.7069], ["O", 0.4528, 0.4138, 0.6649], ["Be", 0.2846, 0.6128, 0.7856], ["Ga", 0.7551, 0.6135, 0.8275], ["O", 0.8995, 0.8524, 0.7703], ["Be", 0.976, 0.9504, 0.796], ["O", 0.6687, 0.1488, 0.8068], ["Be", 0.9683, 0.9967, 0.7051], ["O", 0.2933, 0.045, 0.8575], ["O", 0.65, 0.6823, 0.8131], ["Be", 0.3799, 0.9806, 0.8465], ["O", 0.852, 0.8439, 0.7163], ["O", 0.6663, 0.8218, 0.6675], ["Ga", 0.9714, 0.1965, 0.8842], ["Be", 0.4424, 0.4608, 0.6981], ["Ga", 0.5103, 0.825, 0.6813], ["O", 0.3766, 0.9324, 0.8136], ["Be", 0.0584, 0.609, 0.9419], ["O", 0.6448, 0.433, 0.9136], ["Ga", 0.7666, 0.8319, 0.9205], ["O", 0.4792, 0.4535, 0.7763], ["O", 0.8085, 0.6036, 0.7379], ["O", 0.0673, 0.7437, 0.9604], ["O", 0.471, 0.9593, 0.8687], ["O", 0.9155, 0.5724, 0.9217], ["O", 0.4329, 0.6644, 0.7962], ["Be", 0.5214, 0.8707, 0.8533], ["Ga", 0.2114, 0.1918, 0.6829], ["Be", 0.6155, 0.1896, 0.9437], ["Be", 0.5255, 0.7119, 0.7317], ["O", 0.3262, 0.9539, 0.7212], ["O", 0.9905, 0.5335, 0.758], ["Be", 0.9264, 0.0819, 0.9431], ["Be", 0.2639, 0.24, 0.9474], ["O", 0.2296, 0.5023, 0.7585], ["Be", 0.1744, 0.9247, 0.724], ["O", 0.4577, 0.8623, 0.9213], ["O", 0.5166, 0.0079, 0.7621], ["Ga", 0.781, 0.0681, 0.8205], ["Be", 0.8527, 0.1179, 0.7386], ["O", 0.1033, 0.9637, 0.8145], ["O", 0.2118, 0.3375, 0.9595], ["O", 0.6035, 0.9117, 0.8213], ["Be", 0.06, 0.9377, 0.9327], ["Be", 0.6348, 0.536, 0.8896], ["O", 0.3243, 0.1369, 0.6638], ["Be", 0.9903, 0.243, 0.6884], ["Ga", 0.6207, 0.515, 0.7498], ["O", 0.4997, 0.487, 0.9601], ["Ga", 0.5398, 0.1753, 0.7441], ["O", 0.0163, 0.3535, 0.9076], ["O", 0.1129, 0.2609, 0.6641], ["O", 0.0633, 0.392, 0.7087], ["Be", 0.5344, 0.6143, 0.7864], ["Ga", 0.7265, 0.2461, 0.6915], ["O", 0.3374, 0.6929, 0.6655], ["O", 0.6466, 0.2749, 0.8639], ["O", 0.0147, 0.0182, 0.9568], ["O", 0.4883, 0.4329, 0.8676], ["O", 0.1678, 0.6466, 0.7115], ["Be", 0.1946, 0.6989, 0.6765], ["O", 0.7724, 0.6155, 0.9613], ["Ga", 0.7371, 0.3327, 0.797], ["Be", 0.1825, 0.9571, 0.8816], ["Ga", 0.3041, 0.3497, 0.8838], ["O", 0.1901, 0.641, 0.8103], ["Be", 0.3839, 0.2941, 0.787], ["Be", 0.0196, 0.5031, 0.6963], ["Be", 0.6253, 0.2723, 0.8993], ["Be", 0.3859, 0.8833, 0.7437], ["Be", 0.5343, 0.3325, 0.6826], ["O", 0.3522, 0.5256, 0.9022], ["O", 0.3982, 0.2012, 0.7593], ["O", 0.1766, 0.639, 0.9181], ["Be", 0.9234, 0.3207, 0.9381], ["O", 0.9907, 0.4622, 0.9593], ["Ga", 0.3564, 0.5029, 0.943], ["O", 0.6747, 0.3645, 0.6647], ["O", 0.5818, 0.0489, 0.9616], ["Ga", 0.0402, 0.4012, 0.7533], ["O", 0.7693, 0.5983, 0.8679], ["O", 0.2999, 0.3276, 0.7121], ["Be", 0.912, 0.6898, 0.9437], ["O", 0.6771, 0.8636, 0.9541], ["O", 0.5169, 0.9909, 0.6655], ["O", 0.9612, 0.9615, 0.6685], ["O", 0.9331, 0.0626, 0.8067], ["O", 0.8816, 0.3825, 0.8231], ["O", 0.8789, 0.033, 0.9097], ["O", 0.3532, 0.6561, 0.9589], ["O", 0.4923, 0.7234, 0.8576], ["Be", 0.6267, 0.4701, 0.9489], ["Be", 0.92, 0.7752, 0.7425], ["O", 0.9456, 0.6802, 0.8191], ["Be", 0.5414, 0.7328, 0.8236], ["O", 0.2137, 0.8471, 0.6662], ["O", 0.8293, 0.1663, 0.8567], ["O", 0.3172, 0.2556, 0.9156], ["Be", 0.5737, 0.9207, 0.9456], ["Ga", 0.7715, 0.5454, 0.6947], ["O", 0.4351, 0.5945, 0.7087], ["Be", 0.7809, 0.2764, 0.8508], ["Be", 0.8465, 0.4817, 0.7427], ["Ga", 0.3734, 0.0132, 0.6827], ["O", 0.6234, 0.694, 0.7525], ["O", 0.3717, 0.2287, 0.8185], ["O", 0.8144, 0.6796, 0.6675], ["Be", 0.5313, 0.9979, 0.7999], ["O", 0.7484, 0.9719, 0.753], ["Ga", 0.9425, 0.6598, 0.8851], ["O", 0.6482, 0.3368, 0.9615], ["Ga", 0.2526, 0.5349, 0.7175], ["O", 0.6573, 0.4277, 0.8142], ["O", 0.9206, 0.8066, 0.921], ["O", 0.9417, 0.2285, 0.7663], ["O", 0.3172, 0.1473, 0.9607], ["O", 0.854, 0.2262, 0.6676], ["Be", 0.2429, 0.0854, 0.8286], ["Be", 0.0307, 0.1824, 0.7853], ["O", 0.7179, 0.1432, 0.7248], ["O", 0.5299, 0.1982, 0.702], ["O", 0.0655, 0.7914, 0.7366], ["Be", 0.4894, 0.6474, 0.8861], ["Be", 0.3402, 0.1239, 0.9251], ["Ga", 0.5247, 0.3199, 0.8437], ["Be", 0.3241, 0.7237, 0.9302], ["Be", 0.1223, 0.69, 0.7446], ["Be", 0.6296, 0.9901, 0.741], ["O", 0.699, 0.3521, 0.7576], ["O", 0.5066, 0.8423, 0.723], ["O", 0.1821, 0.2218, 0.7779], ["O", 0.893, 0.186, 0.9582], ["Be", 0.0422, 0.8294, 0.833], ["O", 0.4921, 0.1326, 0.9152], ["Ga", 0.2433, 0.1979, 0.7429], ["Be", 0.2734, 0.7953, 0.7979], ["Be", 0.0855, 0.5116, 0.8972], ["O", 0.2716, 0.7663, 0.7636]]}, "structure_after_r2scan": {"lattice_angstrom": [[9.567, 5.524, 0.0], [-9.567, 5.524, 0.0], [0.0, 0.0, 44.823]], "sites_fractional": [["Ga", 0.0062, 0.5077, 0.6255], ["Ga", 0.1705, 0.8363, 0.6262], ["Ga", 0.9952, 0.9983, 0.6285], ["Ga", 0.1603, 0.3283, 0.6256], ["Ga", 0.3324, 0.6684, 0.6247], ["Ga", 0.3327, 0.1647, 0.6221], ["Ga", 0.4927, 0.4906, 0.6274], ["Ga", 0.6683, 0.8325, 0.6256], ["Ga", 0.5042, 0.0006, 0.6233], ["Ga", 0.6691, 0.3402, 0.6234], ["Ga", 0.8331, 0.6683, 0.6263], ["Ga", 0.836, 0.1751, 0.6274], ["N", 0.1705, 0.6722, 0.61], ["N", 0.3371, 1.0, 0.6104], ["N", 0.1628, 0.1626, 0.6114], ["N", 0.3298, 0.4977, 0.6129], ["N", 0.503, 0.833, 0.611], ["N", 0.4994, 0.3323, 0.61], ["N", 0.6616, 0.6612, 0.6124], ["N", 0.8325, 0.0048, 0.6127], ["N", 0.6692, 0.1713, 0.6117], ["N", 0.8379, 0.5056, 0.6115], ["N", 0.0011, 0.8349, 0.6127], ["N", 0.0008, 0.3381, 0.6114], ["Ga", 0.1671, 0.6676, 0.5675], ["Ga", 0.3333, 0.9991, 0.5673], ["Ga", 0.1649, 0.1655, 0.568], ["Ga", 0.3329, 0.4995, 0.5686], ["Ga", 0.5006, 0.8329, 0.5676], ["Ga", 0.5001, 0.3338, 0.5672], ["Ga", 0.6657, 0.6655, 0.5685], ["Ga", 0.8337, 0.0013, 0.5688], ["Ga", 0.6678, 0.1674, 0.5679], ["Ga", 0.835, 0.5018, 0.5679], ["Ga", 0.0005, 0.8339, 0.5688], ["Ga", 0.0, 0.3341, 0.5681], ["N", 0.0, 0.5, 0.5537], ["N", 0.1667, 0.8333, 0.5537], ["N", 0.0, 0.0, 0.5537], ["N", 0.1667, 0.3333, 0.5537], ["N", 0.3333, 0.6667, 0.5537], ["N", 0.3333, 0.1667, 0.5537], ["N", 0.5, 0.5, 0.5537], ["N", 0.6667, 0.8333, 0.5537], ["N", 0.5, 0.0, 0.5537], ["N", 0.6667, 0.3333, 0.5537], ["N", 0.8333, 0.6667, 0.5537], ["N", 0.8333, 0.1667, 0.5537], ["Ga", 0.0, 0.5, 0.5101], ["Ga", 0.1667, 0.8333, 0.5101], ["Ga", 0.0, 0.0, 0.5101], ["Ga", 0.1667, 0.3333, 0.5101], ["Ga", 0.3333, 0.6667, 0.5101], ["Ga", 0.3333, 0.1667, 0.5101], ["Ga", 0.5, 0.5, 0.5101], ["Ga", 0.6667, 0.8333, 0.5101], ["Ga", 0.5, 0.0, 0.5101], ["Ga", 0.6667, 0.3333, 0.5101], ["Ga", 0.8333, 0.6667, 0.5101], ["Ga", 0.8333, 0.1667, 0.5101], ["N", 0.1667, 0.6667, 0.4958], ["N", 0.3333, 1.0, 0.4958], ["N", 0.1667, 0.1667, 0.4958], ["N", 0.3333, 0.5, 0.4958], ["N", 0.5, 0.8333, 0.4958], ["N", 0.5, 0.3333, 0.4958], ["N", 0.6667, 0.6667, 0.4958], ["N", 0.8333, 1.0, 0.4958], ["N", 0.6667, 0.1667, 0.4958], ["N", 0.8333, 0.5, 0.4958], ["N", 0.0, 0.8333, 0.4958], ["N", 1.0, 0.3333, 0.4958], ["Ga", 0.1667, 0.6667, 0.4521], ["Ga", 0.3333, 1.0, 0.4521], ["Ga", 0.1667, 0.1667, 0.4521], ["Ga", 0.3333, 0.5, 0.4521], ["Ga", 0.5, 0.8333, 0.4521], ["Ga", 0.5, 0.3333, 0.4521], ["Ga", 0.6667, 0.6667, 0.4521], ["Ga", 0.8333, 1.0, 0.4521], ["Ga", 0.6667, 0.1667, 0.4521], ["Ga", 0.8333, 0.5, 0.4521], ["Ga", 0.0, 0.8333, 0.4521], ["Ga", 1.0, 0.3333, 0.4521], ["N", 0.0, 0.5, 0.4379], ["N", 0.1667, 0.8333, 0.4379], ["N", 0.0, 0.0, 0.4379], ["N", 0.1667, 0.3333, 0.4379], ["N", 0.3333, 0.6667, 0.4379], ["N", 0.3333, 0.1667, 0.4379], ["N", 0.5, 0.5, 0.4379], ["N", 0.6667, 0.8333, 0.4379], ["N", 0.5, 0.0, 0.4379], ["N", 0.6667, 0.3333, 0.4379], ["N", 0.8333, 0.6667, 0.4379], ["N", 0.8333, 0.1667, 0.4379], ["Ga", 0.0, 0.5, 0.3942], ["Ga", 0.1667, 0.8333, 0.3942], ["Ga", 0.0, 0.0, 0.3942], ["Ga", 0.1667, 0.3333, 0.3942], ["Ga", 0.3333, 0.6667, 0.3942], ["Ga", 0.3333, 0.1667, 0.3942], ["Ga", 0.5, 0.5, 0.3942], ["Ga", 0.6667, 0.8333, 0.3942], ["Ga", 0.5, 0.0, 0.3942], ["Ga", 0.6667, 0.3333, 0.3942], ["Ga", 0.8333, 0.6667, 0.3942], ["Ga", 0.8333, 0.1667, 0.3942], ["N", 0.1667, 0.6667, 0.3799], ["N", 0.3333, 1.0, 0.3799], ["N", 0.1667, 0.1667, 0.3799], ["N", 0.3333, 0.5, 0.3799], ["N", 0.5, 0.8333, 0.3799], ["N", 0.5, 0.3333, 0.3799], ["N", 0.6667, 0.6667, 0.3799], ["N", 0.8333, 1.0, 0.3799], ["N", 0.6667, 0.1667, 0.3799], ["N", 0.8333, 0.5, 0.3799], ["N", 0.0, 0.8333, 0.3799], ["N", 1.0, 0.3333, 0.3799], ["H", 0.3333, 1.0, 0.3572], ["H", 0.1667, 0.1667, 0.3572], ["H", 0.3333, 0.5, 0.3572], ["H", 0.5, 0.8333, 0.3572], ["H", 0.6667, 0.6667, 0.3572], ["H", 0.6667, 0.1667, 0.3572], ["H", 0.8333, 0.5, 0.3572], ["H", 0.0, 0.8333, 0.3572], ["H", 1.0, 0.3333, 0.3572], ["Ga", 0.9963, 0.4923, 0.9997], ["Ga", 0.151, 0.8194, 0.9978], ["Ga", 0.0028, 0.0026, 0.9992], ["Ga", 0.1684, 0.3325, 0.001], ["Ga", 0.3343, 0.6665, 0.0009], ["Ga", 0.3334, 0.162, 0.001], ["Ga", 0.4985, 0.4973, 0.0022], ["Ga", 0.6688, 0.8346, 0.9978], ["Ga", 0.5079, 0.0075, 0.0008], ["Ga", 0.6645, 0.3335, 0.0029], ["Ga", 0.8249, 0.6586, 0.0008], ["Ga", 0.8377, 0.1693, 0.9987], ["N", 0.1649, 0.6624, 0.0136], ["N", 0.3289, 0.9895, 0.0126], ["N", 0.1667, 0.165, 0.015], ["N", 0.3335, 0.5008, 0.0151], ["N", 0.5031, 0.8356, 0.0131], ["N", 0.4955, 0.3304, 0.0164], ["N", 0.6634, 0.6689, 0.0145], ["N", 0.8336, 0.9999, 0.0129], ["N", 0.674, 0.1713, 0.0157], ["N", 0.8344, 0.4987, 0.0154], ["N", 0.9935, 0.8318, 0.0136], ["N", 0.0029, 0.3315, 0.015], ["Ga", 0.1662, 0.6662, 0.0573], ["Ga", 0.3323, 0.9978, 0.057], ["Ga", 0.1664, 0.1665, 0.058], ["Ga", 0.3331, 0.4999, 0.0583], ["Ga", 0.5011, 0.8337, 0.0573], ["Ga", 0.499, 0.3328, 0.0589], ["Ga", 0.6665, 0.6679, 0.0579], ["Ga", 0.8334, 0.0001, 0.057], ["Ga", 0.6686, 0.1677, 0.0584], ["Ga", 0.834, 0.5, 0.0583], ["Ga", 0.9993, 0.8337, 0.0573], ["Ga", 0.0002, 0.3331, 0.0579], ["N", 0.0, 0.5, 0.0722], ["N", 0.1667, 0.8333, 0.0722], ["N", 0.0, 0.0, 0.0722], ["N", 0.1667, 0.3333, 0.0722], ["N", 0.3333, 0.6667, 0.0722], ["N", 0.3333, 0.1667, 0.0722], ["N", 0.5, 0.5, 0.0722], ["N", 0.6667, 0.8333, 0.0722], ["N", 0.5, 0.0, 0.0722], ["N", 0.6667, 0.3333, 0.0722], ["N", 0.8333, 0.6667, 0.0722], ["N", 0.8333, 0.1667, 0.0722], ["Ga", 0.0, 0.5, 0.1159], ["Ga", 0.1667, 0.8333, 0.1159], ["Ga", 0.0, 0.0, 0.1159], ["Ga", 0.1667, 0.3333, 0.1159], ["Ga", 0.3333, 0.6667, 0.1159], ["Ga", 0.3333, 0.1667, 0.1159], ["Ga", 0.5, 0.5, 0.1159], ["Ga", 0.6667, 0.8333, 0.1159], ["Ga", 0.5, 0.0, 0.1159], ["Ga", 0.6667, 0.3333, 0.1159], ["Ga", 0.8333, 0.6667, 0.1159], ["Ga", 0.8333, 0.1667, 0.1159], ["N", 0.1667, 0.6667, 0.1302], ["N", 0.3333, 1.0, 0.1302], ["N", 0.1667, 0.1667, 0.1302], ["N", 0.3333, 0.5, 0.1302], ["N", 0.5, 0.8333, 0.1302], ["N", 0.5, 0.3333, 0.1302], ["N", 0.6667, 0.6667, 0.1302], ["N", 0.8333, 1.0, 0.1302], ["N", 0.6667, 0.1667, 0.1302], ["N", 0.8333, 0.5, 0.1302], ["N", 0.0, 0.8333, 0.1302], ["N", 1.0, 0.3333, 0.1302], ["Ga", 0.1667, 0.6667, 0.1738], ["Ga", 0.3333, 1.0, 0.1738], ["Ga", 0.1667, 0.1667, 0.1738], ["Ga", 0.3333, 0.5, 0.1738], ["Ga", 0.5, 0.8333, 0.1738], ["Ga", 0.5, 0.3333, 0.1738], ["Ga", 0.6667, 0.6667, 0.1738], ["Ga", 0.8333, 1.0, 0.1738], ["Ga", 0.6667, 0.1667, 0.1738], ["Ga", 0.8333, 0.5, 0.1738], ["Ga", 0.0, 0.8333, 0.1738], ["Ga", 1.0, 0.3333, 0.1738], ["N", 0.0, 0.5, 0.1881], ["N", 0.1667, 0.8333, 0.1881], ["N", 0.0, 0.0, 0.1881], ["N", 0.1667, 0.3333, 0.1881], ["N", 0.3333, 0.6667, 0.1881], ["N", 0.3333, 0.1667, 0.1881], ["N", 0.5, 0.5, 0.1881], ["N", 0.6667, 0.8333, 0.1881], ["N", 0.5, 0.0, 0.1881], ["N", 0.6667, 0.3333, 0.1881], ["N", 0.8333, 0.6667, 0.1881], ["N", 0.8333, 0.1667, 0.1881], ["Ga", 0.0, 0.5, 0.2318], ["Ga", 0.1667, 0.8333, 0.2318], ["Ga", 0.0, 0.0, 0.2318], ["Ga", 0.1667, 0.3333, 0.2318], ["Ga", 0.3333, 0.6667, 0.2318], ["Ga", 0.3333, 0.1667, 0.2318], ["Ga", 0.5, 0.5, 0.2318], ["Ga", 0.6667, 0.8333, 0.2318], ["Ga", 0.5, 0.0, 0.2318], ["Ga", 0.6667, 0.3333, 0.2318], ["Ga", 0.8333, 0.6667, 0.2318], ["Ga", 0.8333, 0.1667, 0.2318], ["N", 0.1667, 0.6667, 0.246], ["N", 0.3333, 1.0, 0.246], ["N", 0.1667, 0.1667, 0.246], ["N", 0.3333, 0.5, 0.246], ["N", 0.5, 0.8333, 0.246], ["N", 0.5, 0.3333, 0.246], ["N", 0.6667, 0.6667, 0.246], ["N", 0.8333, 1.0, 0.246], ["N", 0.6667, 0.1667, 0.246], ["N", 0.8333, 0.5, 0.246], ["N", 0.0, 0.8333, 0.246], ["N", 1.0, 0.3333, 0.246], ["H", 0.3333, 1.0, 0.2688], ["H", 0.1667, 0.1667, 0.2688], ["H", 0.3333, 0.5, 0.2688], ["H", 0.5, 0.8333, 0.2688], ["H", 0.6667, 0.6667, 0.2688], ["H", 0.6667, 0.1667, 0.2688], ["H", 0.8333, 0.5, 0.2688], ["H", 0.0, 0.8333, 0.2688], ["H", 1.0, 0.3333, 0.2688], ["O", 0.9426, 0.1289, 0.712], ["O", 0.1382, 0.0525, 0.7139], ["Be", 0.7759, 0.8595, 0.7518], ["O", 0.582, 0.465, 0.709], ["Be", 0.4595, 0.9849, 0.903], ["O", 0.0273, 0.5671, 0.8694], ["Ga", 0.0167, 0.5656, 0.8288], ["Be", 0.8123, 0.8251, 0.6806], ["O", 0.6233, 0.678, 0.9023], ["O", 0.0548, 0.8403, 0.8656], ["O", 0.7502, 0.2853, 0.9224], ["Be", 0.7808, 0.4388, 0.9246], ["O", 0.1904, 0.9902, 0.9141], ["O", 0.0486, 0.5626, 0.6644], ["O", 0.1334, 0.2456, 0.8668], ["O", 0.852, 0.444, 0.7073], ["O", 0.4446, 0.4125, 0.6656], ["Be", 0.2744, 0.5944, 0.7892], ["Ga", 0.7517, 0.6151, 0.8273], ["O", 0.9012, 0.8622, 0.7694], ["Be", 0.0022, 0.9847, 0.7907], ["O", 0.6542, 0.1476, 0.8088], ["Be", 0.9616, 0.002, 0.7049], ["O", 0.2931, 0.0581, 0.8573], ["O", 0.6456, 0.6848, 0.8142], ["Be", 0.3706, 0.9825, 0.8468], ["O", 0.8451, 0.8482, 0.7158], ["O", 0.6613, 0.8226, 0.6675], ["Ga", 0.9661, 0.1995, 0.8845], ["Be", 0.4363, 0.4613, 0.6991], ["Ga", 0.5082, 0.831, 0.6812], ["O", 0.3641, 0.9292, 0.8143], ["Be", 0.0561, 0.612, 0.942], ["O", 0.6433, 0.436, 0.914], ["Ga", 0.7618, 0.8345, 0.9205], ["O", 0.4869, 0.4621, 0.7761], ["O", 0.806, 0.6091, 0.7378], ["O", 0.0644, 0.7449, 0.9606], ["O", 0.4572, 0.9567, 0.8694], ["O", 0.9177, 0.5812, 0.9203], ["O", 0.4247, 0.6566, 0.7978], ["Be", 0.5044, 0.8661, 0.8537], ["Ga", 0.2121, 0.1985, 0.6838], ["Be", 0.6092, 0.1916, 0.9451], ["Be", 0.5214, 0.7178, 0.7316], ["O", 0.3209, 0.9628, 0.721], ["O", 0.9853, 0.5406, 0.7583], ["Be", 0.9216, 0.0851, 0.9434], ["Be", 0.2559, 0.2382, 0.948], ["O", 0.2179, 0.4944, 0.7605], ["Be", 0.1658, 0.9269, 0.7212], ["O", 0.4535, 0.8631, 0.922], ["O", 0.5083, 0.0102, 0.7625], ["Ga", 0.7645, 0.0639, 0.8227], ["Be", 0.8375, 0.1216, 0.737], ["O", 0.1062, 0.974, 0.8137], ["O", 0.2087, 0.3387, 0.9602], ["O", 0.5874, 0.9076, 0.822], ["Be", 0.0552, 0.9437, 0.9325], ["Be", 0.6323, 0.5392, 0.8898], ["O", 0.3136, 0.134, 0.6634], ["Be", 0.9862, 0.2469, 0.6884], ["Ga", 0.6209, 0.5325, 0.7481], ["O", 0.4989, 0.4894, 0.9607], ["Ga", 0.5413, 0.1804, 0.7429], ["O", 0.0086, 0.3574, 0.9073], ["O", 0.1132, 0.2677, 0.6651], ["O", 0.0579, 0.3937, 0.7096], ["Be", 0.5351, 0.6201, 0.7873], ["Ga", 0.721, 0.2503, 0.6903], ["O", 0.3362, 0.6958, 0.6658], ["O", 0.6419, 0.277, 0.8654], ["O", 0.0113, 0.0229, 0.9571], ["O", 0.4852, 0.4345, 0.8685], ["O", 0.1655, 0.6477, 0.7119], ["Be", 0.1932, 0.6999, 0.6769], ["O", 0.7719, 0.6093, 0.9615], ["Ga", 0.7341, 0.3305, 0.7972], ["Be", 0.1772, 0.9696, 0.8806], ["Ga", 0.301, 0.3519, 0.8846], ["O", 0.1842, 0.6363, 0.8104], ["Be", 0.4312, 0.3107, 0.7871], ["Be", 0.0162, 0.5049, 0.6966], ["Be", 0.6177, 0.272, 0.9005], ["Be", 0.3715, 0.8939, 0.7452], ["Be", 0.5336, 0.3407, 0.6826], ["O", 0.3487, 0.527, 0.903], ["O", 0.3993, 0.2074, 0.7598], ["O", 0.1741, 0.6401, 0.9186], ["Be", 0.916, 0.3231, 0.9382], ["O", 0.9836, 0.4649, 0.9592], ["Ga", 0.3548, 0.503, 0.9437], ["O", 0.6727, 0.3704, 0.6645], ["O", 0.5785, 0.0494, 0.962], ["Ga", 0.0292, 0.4046, 0.7533], ["O", 0.7665, 0.6019, 0.8679], ["O", 0.2975, 0.328, 0.7144], ["Be", 0.9099, 0.692, 0.9436], ["O", 0.6732, 0.8642, 0.9546], ["O", 0.5151, 0.9967, 0.6657], ["O", 0.9531, 0.9647, 0.6683], ["O", 0.9137, 0.0625, 0.8078], ["O", 0.8751, 0.3829, 0.8245], ["O", 0.8745, 0.0357, 0.9102], ["O", 0.3503, 0.6563, 0.9595], ["O", 0.483, 0.7221, 0.8587], ["Be", 0.6219, 0.4632, 0.9498], ["Be", 0.9177, 0.7841, 0.7417], ["O", 0.9428, 0.6846, 0.819], ["Be", 0.5346, 0.7317, 0.8249], ["O", 0.2115, 0.8478, 0.6667], ["O", 0.8181, 0.1653, 0.8585], ["O", 0.3165, 0.2604, 0.9166], ["Be", 0.57, 0.9213, 0.9461], ["Ga", 0.773, 0.5517, 0.6947], ["O", 0.4289, 0.5934, 0.7105], ["Be", 0.7741, 0.2774, 0.8519], ["Be", 0.8408, 0.4854, 0.7432], ["Ga", 0.3703, 0.0181, 0.6824], ["O", 0.6198, 0.704, 0.7533], ["O", 0.3751, 0.2374, 0.8173], ["O", 0.8126, 0.6842, 0.6675], ["Be", 0.5195, 0.9979, 0.8004], ["O", 0.7412, 0.9776, 0.7527], ["Ga", 0.9436, 0.6721, 0.884], ["O", 0.6236, 0.3241, 0.9634], ["Ga", 0.2471, 0.5343, 0.7192], ["O", 0.6529, 0.4267, 0.8145], ["O", 0.9161, 0.8099, 0.9217], ["O", 0.9129, 0.2342, 0.7658], ["O", 0.306, 0.1425, 0.9611], ["O", 0.851, 0.2309, 0.6674], ["Be", 0.2446, 0.0936, 0.8272], ["Be", 0.9842, 0.1656, 0.7827], ["O", 0.7008, 0.1417, 0.7235], ["O", 0.5227, 0.2059, 0.7014], ["O", 0.0579, 0.793, 0.7337], ["Be", 0.4842, 0.6477, 0.8869], ["Be", 0.3349, 0.1256, 0.9255], ["Ga", 0.5218, 0.3215, 0.8449], ["Be", 0.3214, 0.7224, 0.9306], ["Be", 0.1152, 0.6949, 0.7442], ["Be", 0.6175, 0.9876, 0.7408], ["O", 0.6986, 0.3531, 0.758], ["O", 0.5026, 0.8453, 0.7226], ["O", 0.1082, 0.1503, 0.773], ["O", 0.888, 0.1889, 0.9584], ["Be", 0.0358, 0.8386, 0.8315], ["O", 0.4861, 0.1326, 0.9159], ["Ga", 0.2358, 0.1933, 0.7449], ["Be", 0.2636, 0.7917, 0.7977], ["Be", 0.0822, 0.5166, 0.897], ["O", 0.2582, 0.776, 0.7636]]}, "definitions": "The barrier for holes is the channel's valence edge less the insulator's, and that for electrons is the insulator's conduction edge less the channel's. By our own rule, the glass's valence edge passes over one filled level for every 20 anions, which in oxides usually puts it 0.2 to 0.7 eV under the highest, and with nitrogen can put it further. Its conduction edge passes over up to as many empty levels that are spread over fewer than ten atoms.", "run_times": ["r²SCAN and HSE06 on the channel's crystal (4 atoms): 11 s on 16 vCPUs (Intel Xeon).", "melt, quench and vibrations of the glass with PET-MAD, 6 runs (142 atoms): 1,276 to 2,958 s each on 4 vCPUs (AMD EPYC, Intel Xeon).", "r²SCAN relaxation of the glass in the DFT code, 6 runs (142 atoms): 144 to 453 s each on 16 vCPUs (AMD EPYC).", "levels of the glass in the DFT code, once with HSE06 and twice with dielectric-dependent PBE0, 6 runs (142 atoms): 230 to 778 s each on 16 vCPUs (AMD EPYC, Intel Xeon).", "melt and quench of the insulator on the channel with PET-MAD, 10 runs (321 atoms): 664 to 4,198 s each on 16 vCPUs (AMD EPYC, Intel Xeon).", "r²SCAN relaxation of the stack in the DFT code, 10 runs (411 atoms): 294 to 459 s each on 16 vCPUs (AMD EPYC, Intel Xeon)."]}